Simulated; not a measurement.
{"formula": "KLa2PtO5", "space_group": "P4/mbm", "property": "magnetic ground state among collinear orders", "method": {"name": "r²SCAN", "program": "dft", "known_error": "On insulators without a U in our tests, it told rightly whether a magnet has a net moment or is an antiferromagnet in 124 of 135, missed measured ordered moments by 0.4 μB on average, and gave an order to 9 of 22 that really have none. Its competing phases and elements may have used any of our builds. Put on one zero, their energies agreed within 0.13 meV per atom in nine of ten, but about one magnetic run in fifty ended in another state."}, "notes": ["The moments are spins alone, and a site's is that within a sphere whose radius is about 0.4 of its atom's shortest bond.", "A label such as O2 counts that element's sites, in the structure's order.", "The values with spin–orbit coupling rest on a further run, with no atom moved and the spins started along c. All the others leave it out.", "The ground state's band edges weren't searched for again with spin–orbit coupling, so its gap with that may be too wide. The ground state's two gaps alone don't show whether spin–orbit coupling has inverted the bands.", "The magnetic orders were compared without spin–orbit coupling, which is strong on Pt, and can change which is lowest."], "caution": "Some of these results are doubtful; see the notes after them.", "structure": {"cell": {"a": 6.983, "c": 5.83}, "sites": [["K", "2a", 0, 0, 0], ["La", "4h", 0.1812, 0.6812, 0.5], ["Pt", "2d", 0, 0.5, 0], ["O", "2b", 0, 0, 0.5], ["O", "8k", 0.3667, 0.8667, 0.2473]], "relaxed_in": "r²SCAN", "starting_structure": "a calculated one from the Alexandria database"}, "values": {"magnetic_order": "antiferromagnetic", "kind_of_order_is_decided_in_this_method": true, "net_moment_μB_per_formula_unit": 0.0, "site_moments_μB": {"Pt": [0.39, -0.39], "O2": [0.08, -0.08]}, "with_spin_orbit": {"sizes_of_spin_moments_μB": {"Pt": 0.2}}, "without_it_on_the_same_k_points": {"sizes_of_spin_moments_μB": {"Pt": 0.39}}, "list_of_orders": [{"order": "spins opposed in half of the Pt–Pt pairs at 4.93 Å, all at 5.84 Å and half at 6.98 Å", "energy_meV_per_magnetic_atom": -6.6}, {"order": "the ground state's order (spins opposed in all of the Pt–Pt pairs at 4.93 Å, all at 5.84 Å and none at 6.98 Å)", "energy_meV_per_magnetic_atom": -5.9}, {"order": "spins opposed in half of the Pt–Pt pairs at 4.93 Å, all at 5.84 Å and all at 6.98 Å", "energy_meV_per_magnetic_atom": -4.2}, {"order": "spins opposed in none of the Pt–Pt pairs at 4.93 Å, all at 5.84 Å and none at 6.98 Å", "energy_meV_per_magnetic_atom": -4.1}, {"order": "parallel spins", "energy_meV_per_magnetic_atom": 0}]}, "ground_state": {"method": "r²SCAN", "program": "dft", "energy_above_hull_meV_per_atom": 28}, "notes_on_the_results": {"notes": ["By their coarse meshes of k-points, the list's energies can be several meV off.", "Spins are opposed in all of the Pt–Pt pairs at 4.94 Å and in all at 5.83 Å.", "This is the lowest state found from nine collinear starts. The list's distances and energies, per Pt, are from rougher runs with fewer k-points, on the structure relaxed from parallel spins. With the two compared states relaxed and with the full k-points, this state lies 7.9 meV per Pt below parallel spins. The order that is lowest in the list has no final run to set against this one, so the pattern of the opposed spins is in doubt. The list leaves out further states, from +4.0 up.", "Without a U, the gap in r²SCAN of a compound with moments on an open d shell can be several times too narrow."]}}